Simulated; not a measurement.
{"formula": "La2Au4GeBi", "space_group": "P-3m1", "property": "plasma frequency and Fermi velocity", "method": {"name": "r²SCAN", "program": "The DFT code and BoltzTraP2 26.3.1", "known_error": "In our tests on 28 metals, its plasma frequencies missed the measured ones by 13% in the median and were mostly too high, most of all in the magnets Fe and FeSn, at 1.7 and 2.6 times the measured."}, "notes": ["BoltzTraP2 interpolated the bands from 2430 irreducible k-points. The sums over the Fermi surface are at 300 K, without spin–orbit coupling. The plasma frequency is Drude's, unscreened. All electrons are taken to have one mean free path λ, which isn't calculated. Correlations that make electrons heavier are left out."], "structure": {"cell": {"a": 4.772, "c": 9.79}, "sites": [["La", "2d", "1/3", "2/3", 0.2423], ["Au", "2d", "1/3", "2/3", 0.6173], ["Au", "2d", "1/3", "2/3", 0.9151], ["Ge", "1a", 0, 0, 0], ["Bi", "1b", 0, 0, 0.5]], "relaxed_in": "r²SCAN", "starting_structure": "a calculated one from the Open Quantum Materials Database"}, "values": {"plasma_frequency_eV": 3.42, "rms_fermi_velocity_1e5_m_per_s": 5.2, "resistivity_times_mean_free_path_1e-16_ohm_m2": 23.5, "lowest_plasma_frequency_eV": 2.59, "highest_plasma_frequency_eV": 3.77, "resistivity_times_mean_free_path_along_best_axis_1e-16_ohm_m2": 19.9, "resistivity_times_mean_free_path_along_worst_axis_1e-16_ohm_m2": 36.9}, "ground_state": {"method": "r²SCAN", "program": "dft", "energy_above_hull_meV_per_atom": 87, "magnetic_order": "none"}, "notes_on_the_results": {"notes": ["The plasma frequency is 3.77 eV in the ab plane and 2.59 along c, with a root mean square of 3.42. On their own k-mesh, these sums have 0.40 states per eV and atom at the Fermi level.", "The resistivity times λ is 19.9 × 10⁻¹⁶ Ω m² in the ab plane and 36.9 along c, with a harmonic mean of 23.5."]}, "run_times": {"this_property": ["r²SCAN single point with band energies (8 atoms, 243 k-points, bands at 54 k-points): 20 s on 4 vCPUs (AMD EPYC).", "r²SCAN single point with band energies, 9 runs (8 atoms, 243 k-points): from 9 s (bands at 119 k-points) to 27 s (bands at 1,215 k-points) on 16 vCPUs (AMD EPYC), summing to 2.8 min.", "BoltzTraP2, band interpolation and Boltzmann transport, 5 runs (8 atoms): from 3 s (5 bands, 54 irreducible k-points) to 41 s (6 bands, 2,430 irreducible k-points) on 4 vCPUs (AMD EPYC), summing to 60 s.", "Together these used 51 vCPU-minutes."]}}